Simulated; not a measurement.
{"step": "Mo(CH2CHCH2)Cp(CO)2* + O* → Mo(CH2CHCH2)(CO)2* + cyclo[CH(O)CHCHCHCH]*", "covered_by": "O*, 8 in the cell, or 4.6 a nm²", "abbreviations": {"Cp": "cyclopentadienyl, C5H5"}, "face": "Mo(110)", "about": "Part of a network of reactions for the thermal atomic layer deposition of Mo on itself. The slab was cut from the crystal at rev-vdW-DF2's lattice (a = 3.149 Å), and is 6.7 Å thick, with its lowest 50% of atoms held. In rev-vdW-DF2's tests of this slab with Cl, CO and an adatom, a finer k-mesh than the energies' moved an energy of adsorption by up to 0.03 eV (1.5%), a wider cell (where the site was the same) by 0.02 eV (0.8%), and more held layers by 0.02 eV (0.9%), where the percentages are of those energies' mean size. ", "method": "Plane-wave PAW DFT in our DFT code. rev-vdW-DF2 made the structures and vibrations, from starts that learned potentials proposed, and r²SCAN+rVV10, optB88-vdW and RPBE are single points on those structures. optB88-vdW is close kin to rev-vdW-DF2, so their agreement shows little. RPBE has no dispersion, so it binds large fragments too weakly, to the slab and to each other. A star marks what is adsorbed. Energies are electronic, with no zero-point energy unless they say so. PET-MAD ran with D3 dispersion. The slab is Mo100, with its lowest 50 atoms held, in a cell of 1.75 nm² by 25 Å, with a dipole correction. Its k-mesh is 2×2 shifted for structures and 3×3 for energies, which are extrapolated from a Gaussian smearing of 0.2 eV. Each energy had a search for lower electronic states. rev-vdW-DF2's also tested for a magnet, and the other methods have spin only where it found one. In a bond or a structure the slab's atoms are marked (s) and the layer's (l), and z is from the slab's highest atom under the layer alone. Atoms count as bonded within 1.22 times the sum of their covalent radii plus 0.1 Å, and hollows of different stacking aren't told apart. Wavenumbers are with the slab held still, so by the reduced mass the stretch of a bond to one of its atoms is too low, by up to about half where that atom is much the lighter. The layer is held still too, so the stretch of a heavy atom's bond to one of its light atoms can be several times too low. The layer's copies are spectators, and whatever the equation names is added to them. Every structure has that same count, which stay whole on the slab but are arranged anew, and its energy is taken against the layer alone, as its own search arranged it, which needn't be the lowest way. What is added can squeeze the spectators into the rest of a small cell, which can cost more than on a wide face at this coverage. Only a metal atom that is added, bare or in a complex, may bond to spectators, and not if one of its ligands is their like. Any other bond to one counts as another species, and so as another step. Whether such a layer would form, or last at a process's temperature, isn't tested here. Each reactant and product is at its lowest found, in a cell of its own with the whole layer. But Mo(CH2CHCH2)Cp(CO)2* was sought by landing the free molecule, so a lower form may lie behind a barrier. A path may pass through such a form, and the values still count from the given one.", "the_layer_alone_in_rev-vdW-DF2": {"copies_by_their_bonds": {"O to 3 Mo": 8}}, "search": "The learned potential PET-MAD began 64 scans, tried tops in 128 further arrangements of the spectators, and refined the lowest. DFT tried 3 of its lowest paths, and a lower one may exist. Moves between sites, of the spectators too, are taken to be faster than the step.", "known_errors": ["Against 15 barriers of small molecules on Ru, Rh, Ir and NiAl, derived from measurements (three are those of functionals that match molecular beams, one of them RPBE), the mean absolute error was 0.41 eV (46% of the mean size) in rev-vdW-DF2, 0.50 (55%) in r²SCAN+rVV10, 0.35 (39%) in optB88-vdW and 0.16 (18%) in RPBE. On average rev-vdW-DF2 put the 7 from the gas 0.56 eV (77%) too low, the 5 splittings on the surface 0.29 eV (31%) too low and the 3 recombinations 0.28 eV (22%) too high. In rev-vdW-DF2, 29 differences between them of over 0.2 eV (0.87 on average) were 58% off, and 86% had the right sign. So rev-vdW-DF2 missed our pass mark (0.2 eV and 25%, with differences under 50% off and 85% right in sign). RPBE met it. Trends between faces are barely tested. No measured case had a halogen, a precursor or a large ligand, or was on Mo or a silicide.", "In all 26 whole reactions that were checked against tabulated enthalpies (of metal halides, carbonyls and RuO₄), all four methods put the way from the gaseous precursor to the film too far uphill, by a mean 1.6 to 1.9 eV a molecule (47% to 57% of the mean size). Their spread doesn't show this error, and how it's shared among the steps is unknown.", "That check is of clean faces. Among spectators only two values were checked, water's binding among O on Ru and CO's barrier to burning among O on Rh (with 0.44 of a layer, against the measured 0.5), and the mean absolute error was 0.18 eV (20% of the mean size) in rev-vdW-DF2, 0.33 (37%) in r²SCAN+rVV10, 0.18 (21%) in optB88-vdW and 0.27 (30%) in RPBE. These are too few for a pass.", "A lower arrangement may exist. A fragment that is no step's reactant has seldom had such a start.", "Of 161 random states and tops on covered faces, a search twice as long from another seed found one lower by over 0.1 eV for 29 (18%), by 1.12 eV at most, and only a higher one for 25. It found one for 1 of the 2 that had none.", "In 14 random cases with no spin in the narrower cells, VASP's r²SCAN+rVV10 gave the saddles' heights over their two ends within 0.008 eV of this program's on average (1.0% of their mean size), and 0.04 eV at worst."], "outcome": "The top is a saddle that was converged on DFT's forces, with a negative curvature along its mode. DFT relaxations from its two sides gave the structures before and after it. Those could stop at 0.05 eV/Å, so either may be a shelf and no true minimum. It's the highest point of a path of several stages, not all of which DFT followed.", "top_above_the_reactants_eV": {"covered": {"rev-vdW-DF2": 3.63, "r²SCAN+rVV10": 3.88, "optB88-vdW": 3.6, "RPBE": 3.7, "range": "0.28 eV, 8% of their mean size (0.28 eV without RPBE)"}}, "rates": {"about": "By transition-state theory, at kT/h over the highest in free energy of the top and the two sides, with no tunnelling, diffusion or count of equivalent paths. Where two fragments meet, a constant is per site, and is to be multiplied by both coverages. The adsorbate's atoms vibrate harmonically on a rigid slab, with imaginary modes and those under 50 cm⁻¹ raised to that, which understates the entropy of what is loosely bound. They leave out the layer's own vibrations and the entropy of its arrangements. The products apart have no energy here, so no rise to them is counted.", "°C": [200, 300, 400], "forward": {"rev-vdW-DF2_zero_point_change_to_the_top_eV": -0.06, "rev-vdW-DF2_prefactor_over_the_top_at_300_°C_per_s": "4.3e+12", "log10_rate_constant_per_s": {"rev-vdW-DF2": [-25.4, -18.8, -14.1], "r²SCAN+rVV10": [-28.0, -20.9, -15.9], "optB88-vdW": [-25.0, -18.4, -13.8], "RPBE": [-26.2, -19.4, -14.6], "range": [3.0, 2.5, 2.1], "range_without_RPBE": [3.0, 2.5, 2.1]}}}, "in_rev-vdW-DF2": {"apart": {"Mo(CH2CHCH2)Cp(CO)2*": "Mo to 4 Mo; C to 2 Mo; C to 1 Mo; C to 3 Mo (×3); O to 2 Mo (×2)", "O*": "O to 3 Mo"}, "along_the_path": {"before": {"eV_against_the_top_on_the_structures_mesh": -0.22, "parting_Mo1–C14_Å": 2.38, "forming_C16–O24_Å": 1.45, "bonded": "Mo to 4 Mo; C to 2 Mo; C to 1 Mo; C to 3 Mo (×3); O to 2 Mo (×3)"}, "top": {"eV_against_the_top_on_the_structures_mesh": 0.0, "parting_Mo1–C14_Å": 3.17, "forming_C16–O24_Å": 1.45, "bonded": "Mo to 4 Mo; C to 2 Mo; C to 1 Mo; C to 3 Mo (×3); H to 1 Mo; O to 2 Mo (×2); O to 3 Mo"}, "after": {"eV_against_the_top_on_the_structures_mesh": -0.04, "parting_Mo1–C14_Å": 3.76, "forming_C16–O24_Å": 1.46, "bonded": "Mo to 4 Mo; C to 2 Mo; C to 1 Mo; C to 3 Mo (×3); H to 1 Mo; O to 2 Mo (×2); O to 3 Mo"}}, "at_the_top": {"bonds_to_the_slab_Å": {"Mo1–Mo(s)": [2.42, 2.81, 2.93, 3.0], "C2–Mo(s)": [2.37, 2.41], "C5–Mo(s)": [2.17], "C7–Mo(s)": [2.35, 2.36, 2.48], "H8–Mo(s)": [2.14], "C20–Mo(s)": [2.08, 2.39, 2.42], "O21–Mo(s)": [2.15, 2.23], "C22–Mo(s)": [2.08, 2.36, 2.37], "O23–Mo(s)": [2.13, 2.39], "O24–Mo(s)": [2.12, 2.18, 2.35]}, "own_bonds_Å": {"Mo1–C5": 2.6, "C2–C5": 1.46, "C5–C7": 1.49, "C7–H8": 1.15, "C10–C12": 1.47, "C12–C14": 1.36, "C14–C16": 1.52, "C10–C18": 1.35, "C16–C18": 1.51, "Mo1–C20": 2.08, "C20–O21": 1.36, "Mo1–C22": 2.11, "C22–O23": 1.35, "C16–O24": 1.45}, "bader_charge_e": -3.35, "bader_charges_e": {"Mo1": 0.78, "C2": -0.34, "C5": -0.26, "C7": -0.41, "C10": -0.01, "C12": -0.07, "C14": -0.08, "C16": 0.44, "C18": -0.02, "C20": -0.25, "O21": -1.08, "C22": -0.24, "O23": -1.06, "O24": -1.1}, "work_function_eV": {"the_layer_alone": 5.01, "with_it": 4.31}, "wavenumbers_cm-1": "48i 66 104 113 136 138 162 181 199 200 218 224 236 259 305 314 330 347 350 353 379 414 425 428 448 498 522 526 545 611 646 676 676 733 762 778 815 842 905 920 923 943 945 964 999 1019 1038 1043 1067 1070 1074 1094 1125 1184 1234 1236 1263 1301 1343 1356 1466 1565 2466 2619 2795 2801 2859 3005 3081 3118 3136 3141", "to_the_nearest_spectators_Å": ["O23–O(l) 2.71", "O24–O(l) 3.02", "O24–O(l) 3.23"]}}, "notes": ["Some of the clean face's values are from a cell of another width."], "doubts": ["Some of these results are doubtful; see the notes after them."], "notes_on_the_results": {"doubts": ["On PET-MAD 19 of 112 starts of Mo(CH2CHCH2)Cp(CO)2* on the clean face broke up, so it may split as it lands. Its state is only the lowest that stayed whole.", "The new bond has already formed in the minimum before this top. DFT didn't follow the way there, so the barrier may be too low.", "On the clean face, the new bond has already formed in the minimum before the top. DFT didn't follow the way there, so the barrier may be too low."]}, "run_times": ["a search for a fragment's layers with the learned potential PET-MAD (137 atoms): 3,365 s on 16 vCPUs (AMD EPYC).", "anneals by molecular dynamics, and relaxations with a learned potential, and not DFT (108 atoms): 168 s on one shared H100.", "relaxations with a learned potential, and not DFT (108 atoms): 2 s on one shared H100.", "rev-vdW-DF2 relaxation of a slab in our DFT code, 4 runs (108 atoms): 84 to 111 s each on 16 vCPUs (AMD EPYC).", "rev-vdW-DF2 single point on a slab in our DFT code, with a search for lower electronic states, 4 runs (108 to 132 atoms): 52 to 804 s each on 16 vCPUs (AMD EPYC).", "a search for a fragment's poses with the learned potential PET-MAD (123 atoms): 1,533 s on 16 vCPUs (AMD EPYC).", "a search for a step's saddles with the learned potential PET-MAD, 2 runs (124 to 132 atoms): 4,274 to 6,196 s each on 16 vCPUs (AMD EPYC, Intel Xeon).", "a search for a fragment's poses among spectators with the learned potential PET-MAD (131 atoms): 1,459 s on 16 vCPUs (AMD EPYC).", "rev-vdW-DF2 search for a saddle and its ends in our DFT code, with the learned potential PET-MAD choosing the steps (132 atoms): 2,885 s on 16 vCPUs (Intel Xeon).", "r²SCAN+rVV10 single point on a slab in our DFT code, with a search for lower electronic states, 2 runs (108 to 132 atoms): 324 to 346 s each on 16 vCPUs (AMD EPYC).", "optB88-vdW single point on a slab in our DFT code, with a search for lower electronic states, 2 runs (108 to 132 atoms): 77 to 150 s each on 16 vCPUs (AMD EPYC).", "RPBE single point on a slab in our DFT code, with a search for lower electronic states, 2 runs (108 to 132 atoms): 108 to 122 s each on 16 vCPUs (AMD EPYC).", "rev-vdW-DF2 force constants of an adsorbate by finite differences in our DFT code, 4 runs (132 atoms): 1,407 to 2,685 s each on 16 vCPUs (AMD EPYC, Intel Xeon)."]}